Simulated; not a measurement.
{"material": "amorphous Si₅₀P₂₂B₁₇Zr₁₁ oxide", "family": "silicate glasses and oxynitrides", "design": {"base": "Si", "second": "Zr", "second_percent": 11, "third": "B", "third_percent": 17, "fourth": "P", "fourth_percent": 22, "nitrogen": 0}, "nominal_atomic_percent": {"B": 5.62, "O": 66.94, "P": 7.27, "Si": 16.53, "Zr": 3.64}, "method": "One cell of this glass, which learned potentials quenched from the melt and DFT then relaxed. One cell's values scatter about the glass's. Springs kept the hot anions from pairing. So fast a quench leaves more disorder than a real glass has, and the composition may really crystallise or unmix. VASP then calculated the cells in r²SCAN+rVV10 at one k-point, without spin. A cell counts as relaxed if no force is over 0.15 eV/Å. A learned potential proposes how the ions follow a strain or a field, and directions in which it slides are pinned. That can leave one cell's modulus a fifth too high. The moduli are Voigt's averages, an upper bound. Neighbours are counted within 1.32 times the cation's usual distance to its three nearest anions, and their means are over the cations. The mean bond length averages each kind of bond's median. The formation energy is from the elements' crystals and molecules, whose runs had their own cutoff and k-meshes, with no correction. The electrons' responses are plain r²SCAN's. The spectrum is of independent electrons on a finer mesh, with the empty bands raised by HSE06's shift. Tauc's line is fitted where α is 30,000 to 200,000 per cm, and no gap is given where it ends well below the cells' lowest transitions. The index is at 633 nm, from ε∞ in a finite field, with that spectrum's dispersion.", "check_against_measurements": {"summary": "Against measurements on dense films and bulk glasses of oxides and oxynitrides, this method's mean error, and its root-mean-square error in a change, were: density 1% low and 5% (45 cases); Young's modulus 18% low and 21% (29 cases); index 1% high and 3% (34 cases); dielectric constant κ 3% low and 37% (76 cases); Tauc gap 13% low and 23% (31 cases, and 1 with no value). Over amorphous materials of all sorts, they were 1% high and 2% for 50 bond lengths, and 1% high and 13% for 53 coordination numbers. No formation energy or thermal conductivity was compared.", "properties": {"density": {"bar": "met", "least_change_taken_as_resolved": "12%"}, "Young's modulus": {"bar": "missed, with an error in a change of 21% (23% among films), against a bar of 11% and 64% for predicting no change", "least_change_taken_as_resolved": "26%"}, "refractive index": {"bar": "missed, with an error in a change of 4.1% among films, against a bar of 3.5% and 19% for predicting no change", "least_change_taken_as_resolved": "7%"}, "dielectric constant κ": {"bar": "missed, with an error in a change of 37% (45% among films), against a bar of 15% and 90% for predicting no change", "least_change_taken_as_resolved": "57%"}, "Tauc gap": {"bar": "missed, with an error in a change of 23%, against a bar of 9% and 39% for predicting no change", "least_change_taken_as_resolved": "26%"}, "mean bond length": {"bar": "missed, with an error in a change of 2.7% among films, against a bar of 2% and 22% for predicting no change", "least_change_taken_as_resolved": "4%"}, "mean coordination number": {"bar": "missed, with an error in a change of 13% (15% among films), against a bar of 10% and 69% for predicting no change", "least_change_taken_as_resolved": "17%"}}}, "atoms_in_the_cell": {"B": 7, "O": 68, "P": 7, "Si": 17, "Zr": 3}, "density_g_per_cm3": 2.537, "youngs_modulus_gpa": 58.269, "mean_coordination": 3.971, "mean_bond_length_angstrom": 1.608, "formation_energy_ev_per_atom": -2.799, "static_dielectric_constant": 4.814, "refractive_index": 1.542, "bulk_modulus_gpa": 35.444, "shear_modulus_gpa": 23.764, "electronic_dielectric_constant": 2.347, "hse06_gap_between_levels_at_gamma_ev": 5.237, "failures": [], "structure_from_the_learned_potential": {"cubic_cell_side_angstrom": 11.213, "positions_angstrom": {"B": [[6.494, 3.201, 5.421], [0.57, 8.136, 1.884], [2.672, 9.051, 0.709], [2.817, 9.14, 7.86], [10.378, 5.96, 1.298], [8.811, 6.203, 5.54], [8.471, 5.372, 3.065]], "O": [[5.793, 8.784, 4.953], [11.147, 4.031, 8.882], [6.447, 10.251, 7.48], [8.235, 9.345, 4.686], [7.371, 2.68, 6.297], [0.851, 0.728, 6.682], [2.441, 5.347, 2.495], [3.458, 5.263, 5.785], [8.434, 1.536, 2.307], [8.912, 5.829, 1.778], [4.749, 4.31, 2.975], [0.718, 10.243, 9.547], [10.864, 1.321, 9.188], [4.117, 9.702, 8.082], [5.045, 5.837, 7.785], [5.999, 2.783, 9.418], [7.452, 7.053, 5.539], [8.412, 3.546, 8.504], [2.473, 8.092, 8.61], [8.104, 2.818, 11.047], [4.717, 10.89, 5.85], [8.544, 5.12, 6.403], [7.896, 1.04, 9.115], [1.107, 5.341, 4.567], [7.391, 4.548, 3.024], [3.971, 9.981, 3.606], [8.541, 9.719, 1.856], [3.92, 8.645, 0.295], [1.029, 7.368, 3.108], [6.194, 7.866, 8.387], [4.618, 6.442, 1.489], [1.667, 8.179, 0.975], [7.167, 7.686, 3.137], [10.279, 11.199, 3.822], [4.787, 0.866, 8.043], [11.206, 5.25, 2.311], [8.63, 8.728, 7.714], [9.087, 5.844, 4.148], [7.071, 5.703, 9.408], [0.409, 0.693, 0.237], [5.893, 4.414, 5.665], [10.728, 9.581, 6.508], [2.158, 9.631, 6.815], [1.545, 3.641, 6.541], [9.917, 2.838, 6.46], [10.519, 5.389, 0.02], [6.319, 10.995, 3.871], [1.438, 6.289, 7.013], [3.388, 2.465, 9.716], [1.343, 6.061, 9.704], [2.551, 10.408, 0.803], [9.639, 10.833, 10.539], [6.183, 2.617, 1.606], [10.534, 7.466, 1.361], [4.321, 3.341, 7.432], [6.246, 2.565, 4.244], [6.544, 7.846, 0.435], [0.181, 9.48, 2.391], [1.176, 10.21, 4.63], [1.227, 0.514, 2.688], [3.81, 4.152, 0.523], [7.206, 0.445, 0.326], [10.978, 7.716, 8.331], [9.833, 7.098, 6.0], [1.372, 3.749, 10.997], [7.425, 9.72, 9.818], [4.805, 6.682, 10.052], [2.686, 1.811, 0.953]], "P": [[0.401, 10.616, 3.385], [5.892, 6.427, 8.956], [11.087, 0.111, 10.071], [4.996, 10.732, 7.365], [1.126, 5.853, 3.128], [7.25, 8.203, 4.589], [5.162, 10.173, 4.409]], "Si": [[8.067, 11.131, 10.266], [4.683, 4.72, 6.661], [4.98, 7.451, 0.287], [4.629, 2.407, 8.693], [10.057, 8.232, 7.098], [1.751, 0.52, 1.127], [1.857, 5.099, 6.031], [3.904, 5.064, 1.843], [7.624, 2.613, 9.504], [2.797, 3.05, 11.133], [0.405, 4.802, 10.195], [8.592, 3.62, 6.898], [1.224, 7.032, 8.436], [6.15, 3.525, 2.941], [7.248, 9.074, 8.363], [7.516, 1.892, 1.039], [0.86, 10.423, 6.26]], "Zr": [[8.34, 10.994, 3.274], [8.238, 7.847, 1.432], [0.248, 2.497, 7.565]]}}, "structure_relaxed_by_dft": {"cubic_cell_side_angstrom": 11.174, "positions_angstrom": {"B": [[6.451, 3.186, 5.405], [0.565, 8.128, 1.853], [2.674, 9.032, 0.683], [2.83, 9.092, 7.861], [10.32, 5.945, 1.267], [8.798, 6.164, 5.511], [8.436, 5.357, 3.037]], "O": [[5.767, 8.731, 4.95], [11.093, 4.024, 8.809], [6.433, 10.231, 7.455], [8.202, 9.306, 4.698], [7.304, 2.655, 6.304], [0.887, 0.704, 6.662], [2.421, 5.347, 2.511], [3.428, 5.238, 5.711], [8.405, 1.547, 2.327], [8.861, 5.825, 1.748], [4.718, 4.304, 2.96], [0.73, 10.203, 9.535], [10.837, 1.312, 9.167], [4.108, 9.697, 8.092], [4.979, 5.862, 7.723], [5.986, 2.777, 9.397], [7.431, 7.01, 5.529], [8.411, 3.522, 8.474], [2.486, 8.052, 8.622], [8.097, 2.807, 11.022], [4.679, 10.823, 5.837], [8.54, 5.057, 6.343], [7.88, 1.029, 9.086], [1.056, 5.355, 4.553], [7.363, 4.523, 3.015], [3.926, 9.888, 3.603], [8.506, 9.731, 1.91], [3.92, 8.639, 0.244], [1.01, 7.365, 3.09], [6.158, 7.853, 8.354], [4.587, 6.457, 1.491], [1.666, 8.158, 0.947], [7.158, 7.662, 3.126], [10.268, 11.168, 3.84], [4.774, 0.885, 7.995], [11.16, 5.247, 2.283], [8.603, 8.691, 7.685], [9.067, 5.839, 4.11], [7.034, 5.658, 9.285], [0.423, 0.698, 0.252], [5.877, 4.417, 5.632], [10.703, 9.538, 6.494], [2.172, 9.557, 6.802], [1.522, 3.619, 6.488], [9.859, 2.737, 6.407], [10.458, 5.368, 11.168], [6.26, 10.937, 3.864], [1.45, 6.265, 7.006], [3.374, 2.456, 9.679], [1.357, 6.012, 9.694], [2.561, 10.388, 0.813], [9.623, 10.792, 10.526], [6.144, 2.6, 1.593], [10.492, 7.461, 1.33], [4.307, 3.355, 7.404], [6.203, 2.543, 4.23], [6.531, 7.83, 0.42], [0.185, 9.475, 2.365], [1.193, 10.138, 4.608], [1.244, 0.526, 2.705], [3.766, 4.185, 0.505], [7.183, 0.44, 0.337], [10.948, 7.679, 8.33], [9.818, 7.054, 5.989], [1.33, 3.691, 10.943], [7.414, 9.675, 9.797], [4.802, 6.634, 10.014], [2.704, 1.826, 0.972]], "P": [[0.414, 10.581, 3.381], [5.854, 6.407, 8.887], [11.062, 0.111, 10.059], [4.982, 10.704, 7.346], [1.103, 5.853, 3.115], [7.223, 8.16, 4.582], [5.114, 10.104, 4.399]], "Si": [[8.05, 11.09, 10.244], [4.653, 4.726, 6.607], [4.967, 7.436, 0.271], [4.621, 2.416, 8.659], [10.032, 8.189, 7.087], [1.767, 0.536, 1.145], [1.833, 5.087, 5.994], [3.877, 5.075, 1.841], [7.612, 2.607, 9.48], [2.781, 3.05, 11.093], [0.386, 4.764, 10.145], [8.564, 3.57, 6.868], [1.236, 6.997, 8.436], [6.115, 3.511, 2.928], [7.225, 9.046, 8.335], [7.492, 1.886, 1.05], [0.887, 10.355, 6.237]], "Zr": [[8.306, 10.996, 3.346], [8.224, 7.873, 1.415], [0.244, 2.466, 7.519]]}}, "run_times": ["melt and quench on the learned potential PET-MAD-S 1.6 (with VASP's single points, to correct its pressure), 6 runs (97 to 103 atoms): 8,226 to 16,694 s each on 4 vCPUs (AMD EPYC).", "r²SCAN+rVV10 relaxation in VASP, 6 runs (97 to 103 atoms): 270 to 1,710 s each on 16 vCPUs (AMD EPYC, Intel Xeon).", "r²SCAN response to a field in VASP, 4 runs (97 to 103 atoms): 805 to 2,243 s each on 16 vCPUs (AMD EPYC, Intel Xeon).", "r²SCAN response to a field in VASP (again, by damped steps, as the Born charges had missed their sum rule), 2 runs (97 atoms): 1,153 to 2,685 s each on 16 vCPUs (AMD EPYC, Intel Xeon).", "r²SCAN+rVV10 force constants in VASP, 4 runs (97 to 103 atoms): 440 to 1,108 s each on 16 vCPUs (AMD EPYC, Intel Xeon).", "r²SCAN+rVV10 elastic constants in VASP, 6 runs (97 to 103 atoms): 906 to 2,254 s each on 16 vCPUs (AMD EPYC).", "HSE06 levels in VASP, 4 runs (97 to 103 atoms): 142 to 266 s each on 16 vCPUs (Intel Xeon).", "r²SCAN optical spectrum in VASP, 4 runs (97 to 103 atoms): 474 to 1,687 s each on 16 vCPUs (AMD EPYC, Intel Xeon)."]}